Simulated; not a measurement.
{"material": "Os(0001) on TaN(10−11) (ε-TaN structure)", "family": "metal films on conducting carbides and nitrides", "design": {"metal": "Os(0001)", "substrate": "epsilon-TaN(10-11)"}, "interface": "Os(0001) on TaN(10−11) (ε-TaN structure)", "metal_structure": "hcp", "model": "A clean film on a clean face, at 0 K. It is strained to a common cell with at least six of its atoms to a layer, and never to a smaller one or a multiple of that, even where the two lattices match, so it usually meets the face at many different sites. The work of adhesion is the work to part them, or twice the metal's surface energy if that is less. The contact angle follows from it by the Young–Dupré equation.", "method": "r²SCAN+rVV10 with PAW at 450 eV, in the DFT code. The learned potential PET-MAD searched for the face's reconstruction and the film's placing, and DFT relaxed the lowest that it found, with the ceramic's lower half held and the film's outer layers rigid. There is no dipole correction. Each material's crystal and surface energy, and an insulator's band edges, were calculated once beforehand, and aren't among this design's timed runs.", "check_against_measurements": {"summary": "The work of adhesion was compared with published wetting, mostly read at second hand (Samsonov 1980, Xiao 1996, Nicholas 1998, Frage 2002, and others). Nearly all is of liquid drops, whose works were divided by 0.78, the median ratio of the liquids' measured tensions to the calculated surface energies. Only six pairs on these crystals were scored, too few for a verdict. Changes between Ag, Cu, Co and Ni on TiN were 0.89 J/m² off, against 1.68 for predicting none. The one change of substrate was 2.7 J/m² off, against a single doubtful angle for Co on ZrN, so the least change is supported only for a change of metal. On TiN and TiC, Ag, Cu, Co and Sn came out 0.5 to 1.2 J/m² too high. Pairs that reacted in the laboratory or were disputed were left out, though some are allowed here, such as Co on TiC. The angle was not scored, and the height is unchecked. Those six are all on the rock salt structure. Two that were found later, Cu on Mo₂C and Ag on Ti₂SnC, were missed by 0.1 and 0.2 J/m². The second was calculated to wet fully, so its value is just twice silver's surface energy. The other structures are unchecked, as are films of Sb, Bi and compounds.", "properties": {"work of adhesion": {"bar": "missed, with an error in a change of 1.30 J/m² where at most 0.45 was allowed, on 4 independent changes where 8 were needed", "least_change_taken_as_resolved": "1.5 J/m²"}}}, "work_of_adhesion_J_per_m2": 3.95, "work_to_part_J_per_m2": 3.95, "work_to_part_before_sides_relax_J_per_m2": 4.53, "work_to_part_by_PET_MAD_J_per_m2": 3.05, "given_back_as_sides_relax_J_per_m2": {"film": 0.2, "ceramic": 0.38}, "contact_angle_degrees": 85, "metal_surface_energy_J_per_m2": 3.64, "ceramic_surface_energy_mean_of_both_faces_J_per_m2": 2.94, "first_layer_above_highest_ceramic_atom_angstrom": 1.73, "first_layer_to_nearest_ceramic_atom": {"Os–N": {"least_angstrom": 1.98, "mean_angstrom": 2.68, "film_atoms": 17, "film_atoms_near_the_least": 7, "near_means_within_angstrom": 0.35}, "Os–Ta": {"least_angstrom": 2.52, "mean_angstrom": 2.84, "film_atoms": 17, "film_atoms_near_the_least": 11, "near_means_within_angstrom": 0.35}}, "in_the_top_angstrom_of_a_cell_of_the_bare_face": "2 N and 2 Ta", "area_angstrom2": 111.1, "film_principal_strains": [0.0669, -0.0515], "angle_as_laid_between_film_shortest_in_plane_bond_and_face_shortest_repeat_degrees": 12.9, "k_mesh": [3, 3, 1], "crystals": ["TaN is indexed in P-62m, with a = 5.189 Å, c = 2.904 Å, as DFT relaxed it. It started from the Crystallography Open Database's entry 2106407, which PET-MAD relaxed first."], "structure_relaxed_by_PET_MAD": {"cell_angstrom": [[-4.528, 9.338, 0.0], [-11.893, 0.0, 0.0], [0.0, 0.0, 28.339]], "elements": ["N", "N", "N", "N", "Ta", "Ta", "Ta", "Ta", "Ta", "Ta", "Ta", "Ta", "N", "N", "N", "N", "Ta", "Ta", "Ta", "Ta", "N", "N", "N", "N", "N", "N", "N", "N", "Ta", "Ta", "Ta", "Ta", "Ta", "Ta", "Ta", "Ta", "N", "N", "N", "N", "Ta", "Ta", "Ta", "Ta", "N", "N", "N", "N", "N", "N", "N", "N", "Ta", "Ta", "Ta", "Ta", "Ta", "Ta", "Ta", "Ta", "N", "N", "N", "N", "Ta", "Ta", "Ta", "Ta", "N", "N", "N", "N", "N", "N", "N", "N", "Ta", "Ta", "Ta", "Ta", "Ta", "Ta", "Ta", "Ta", "N", "N", "N", "N", "Ta", "Ta", "Ta", "Ta", "N", "N", "N", "N", "Os", "Os", "Os", "Os", "Os", "Os", "Os", "Os", "Os", "Os", "Os", "Os", "Os", "Os", "Os", "Os", "Os", "Os", "Os", "Os", "Os", "Os", "Os", "Os", "Os", "Os", "Os", "Os", "Os", "Os", "Os", "Os", "Os", "Os", "Os", "Os", "Os", "Os", "Os", "Os", "Os", "Os", "Os", "Os", "Os", "Os", "Os", "Os", "Os", "Os", "Os", "Os", "Os", "Os", "Os", "Os", "Os", "Os", "Os", "Os", "Os", "Os", "Os", "Os", "Os", "Os", "Os", "Os"], "positions_angstrom": [[-6.091, 1.719, 5.5], [-12.038, 1.719, 5.5], [-8.355, 6.388, 5.5], [-14.302, 6.388, 5.5], [-2.03, 1.857, 6.058], [-7.976, 1.857, 6.058], [-4.294, 6.526, 6.058], [-10.24, 6.526, 6.058], [-5.187, 3.248, 6.386], [-11.133, 3.248, 6.386], [-7.451, 7.917, 6.386], [-13.397, 7.917, 6.386], [-3.667, 0.445, 6.328], [-9.614, 0.445, 6.328], [-5.931, 5.114, 6.328], [-11.878, 5.114, 6.328], [-5.731, 0.069, 6.712], [-11.678, 0.069, 6.712], [-7.995, 4.738, 6.712], [-13.942, 4.738, 6.712], [-3.363, 3.021, 7.314], [-9.309, 3.021, 7.314], [-5.627, 7.69, 7.314], [-11.573, 7.69, 7.314], [-1.449, 1.048, 7.854], [-7.396, 1.048, 7.854], [-3.713, 5.717, 7.854], [-9.66, 5.717, 7.854], [-3.547, 1.164, 8.384], [-9.494, 1.164, 8.384], [-5.811, 5.833, 8.384], [-11.758, 5.833, 8.384], [-6.516, 2.621, 8.793], [-12.463, 2.621, 8.793], [-8.78, 7.29, 8.793], [-14.727, 7.29, 8.793], [-7.413, 4.442, 8.791], [-13.36, 4.442, 8.791], [-9.677, 9.111, 8.791], [-15.624, 9.111, 8.791], [-3.542, 4.046, 9.193], [-9.488, 4.046, 9.193], [-5.806, 8.715, 9.193], [-11.752, 8.715, 9.193], [-4.741, 2.336, 9.752], [-10.688, 2.336, 9.752], [-7.005, 7.005, 9.752], [-12.952, 7.005, 9.752], [-2.869, 0.381, 10.297], [-8.815, 0.382, 10.297], [-5.13, 5.048, 10.292], [-11.077, 5.052, 10.289], [-4.962, 0.469, 10.865], [-10.912, 0.487, 10.86], [-7.219, 5.143, 10.849], [-13.18, 5.16, 10.849], [-1.986, 1.922, 11.269], [-7.923, 1.907, 11.276], [-4.26, 6.595, 11.266], [-10.186, 6.59, 11.246], [-2.864, 3.736, 11.238], [-8.802, 3.724, 11.239], [-5.123, 8.415, 11.267], [-11.075, 8.395, 11.268], [-4.968, 3.354, 11.635], [-10.914, 3.371, 11.621], [-7.222, 8.033, 11.638], [-13.181, 8.04, 11.652], [-6.158, 1.619, 12.21], [-12.116, 1.668, 12.21], [-8.426, 6.31, 12.165], [-14.393, 6.339, 12.203], [-6.537, 4.384, 12.78], [-12.497, 4.443, 12.75], [-8.8, 9.054, 12.812], [-14.755, 9.109, 12.784], [-2.763, 4.454, 13.288], [-8.648, 4.384, 13.292], [-5.002, 9.138, 13.362], [-10.935, 9.063, 13.352], [-3.39, 1.298, 13.813], [-9.336, 1.323, 13.813], [-5.688, 5.943, 13.841], [-11.623, 5.948, 13.86], [-4.287, 3.042, 13.576], [-10.251, 3.076, 13.617], [-6.55, 7.734, 13.592], [-12.53, 7.697, 13.619], [-6.379, 2.687, 14.078], [-12.293, 2.777, 14.063], [-8.565, 7.308, 14.122], [-14.651, 7.411, 14.099], [-1.547, 1.071, 14.637], [-7.458, 0.955, 14.639], [-3.793, 5.643, 14.629], [-9.735, 5.657, 14.397], [-13.308, 9.948, 16.335], [-11.545, 7.823, 16.419], [-9.78, 5.588, 16.378], [-8.052, 3.451, 16.31], [-10.805, 10.505, 16.366], [-15.795, 9.333, 16.296], [-13.979, 7.199, 16.55], [-12.36, 4.952, 16.288], [-10.555, 2.846, 16.342], [-18.384, 8.986, 16.265], [-16.529, 6.64, 16.337], [-14.879, 4.535, 16.324], [-17.694, 11.568, 16.446], [-20.941, 8.475, 16.366], [-19.096, 6.091, 16.32], [-17.422, 3.955, 16.393], [-20.201, 11.069, 16.481], [-14.778, 10.582, 18.464], [-12.993, 8.46, 18.568], [-11.255, 6.169, 18.469], [-9.482, 4.011, 18.509], [-12.262, 11.157, 18.48], [-17.276, 9.96, 18.485], [-15.547, 7.862, 18.517], [-13.758, 5.542, 18.524], [-12.005, 3.431, 18.49], [-19.809, 9.471, 18.516], [-18.07, 7.306, 18.434], [-16.306, 5.107, 18.523], [-14.565, 2.955, 18.525], [-10.466, 8.947, 18.556], [-8.705, 6.768, 18.47], [-18.847, 4.534, 18.5], [-21.632, 11.706, 18.536], [-13.331, 10.017, 20.683], [-11.566, 7.82, 20.683], [-9.801, 5.623, 20.683], [-8.036, 3.426, 20.683], [-10.799, 10.567, 20.683], [-15.863, 9.468, 20.683], [-14.098, 7.271, 20.683], [-12.333, 5.074, 20.683], [-10.568, 2.876, 20.683], [-18.395, 8.919, 20.683], [-16.63, 6.722, 20.683], [-14.865, 4.524, 20.683], [-17.628, 11.665, 20.683], [-20.927, 8.369, 20.683], [-19.162, 6.172, 20.683], [-17.397, 3.975, 20.683], [-20.16, 11.116, 20.683], [-14.763, 10.567, 22.839], [-12.998, 8.369, 22.839], [-11.233, 6.172, 22.839], [-9.468, 3.975, 22.839], [-12.231, 11.116, 22.839], [-17.295, 10.017, 22.839], [-15.53, 7.82, 22.839], [-13.765, 5.623, 22.839], [-12.0, 3.426, 22.839], [-19.827, 9.468, 22.839], [-18.062, 7.271, 22.839], [-16.297, 5.074, 22.839], [-14.532, 2.876, 22.839], [-10.466, 8.919, 22.839], [-8.701, 6.722, 22.839], [-18.829, 4.524, 22.839], [-21.592, 11.665, 22.839]]}, "structure_relaxed_by_DFT": {"cell_angstrom": [[-4.528, 9.338, 0.0], [-11.893, 0.0, 0.0], [0.0, 0.0, 28.339]], "elements": ["N", "N", "N", "N", "Ta", "Ta", "Ta", "Ta", "Ta", "Ta", "Ta", "Ta", "N", "N", "N", "N", "Ta", "Ta", "Ta", "Ta", "N", "N", "N", "N", "N", "N", "N", "N", "Ta", "Ta", "Ta", "Ta", "Ta", "Ta", "Ta", "Ta", "N", "N", "N", "N", "Ta", "Ta", "Ta", "Ta", "N", "N", "N", "N", "N", "N", "N", "N", "Ta", "Ta", "Ta", "Ta", "Ta", "Ta", "Ta", "Ta", "N", "N", "N", "N", "Ta", "Ta", "Ta", "Ta", "N", "N", "N", "N", "N", "N", "N", "N", "Ta", "Ta", "Ta", "Ta", "Ta", "Ta", "Ta", "Ta", "N", "N", "N", "N", "Ta", "Ta", "Ta", "Ta", "N", "N", "N", "N", "Os", "Os", "Os", "Os", "Os", "Os", "Os", "Os", "Os", "Os", "Os", "Os", "Os", "Os", "Os", "Os", "Os", "Os", "Os", "Os", "Os", "Os", "Os", "Os", "Os", "Os", "Os", "Os", "Os", "Os", "Os", "Os", "Os", "Os", "Os", "Os", "Os", "Os", "Os", "Os", "Os", "Os", "Os", "Os", "Os", "Os", "Os", "Os", "Os", "Os", "Os", "Os", "Os", "Os", "Os", "Os", "Os", "Os", "Os", "Os", "Os", "Os", "Os", "Os", "Os", "Os", "Os", "Os"], "positions_angstrom": [[-6.091, 1.719, 5.5], [-12.038, 1.719, 5.5], [-8.355, 6.388, 5.5], [-14.302, 6.388, 5.5], [-2.03, 1.857, 6.058], [-7.976, 1.857, 6.058], [-4.294, 6.526, 6.058], [-10.24, 6.526, 6.058], [-5.187, 3.248, 6.386], [-11.133, 3.248, 6.386], [-7.451, 7.917, 6.386], [-13.397, 7.917, 6.386], [-3.667, 0.445, 6.328], [-9.614, 0.445, 6.328], [-5.931, 5.114, 6.328], [-11.878, 5.114, 6.328], [-5.731, 0.069, 6.712], [-11.678, 0.069, 6.712], [-7.995, 4.738, 6.712], [-13.942, 4.738, 6.712], [-3.363, 3.021, 7.314], [-9.309, 3.021, 7.314], [-5.627, 7.69, 7.314], [-11.573, 7.69, 7.314], [-1.449, 1.048, 7.854], [-7.396, 1.048, 7.854], [-3.713, 5.717, 7.854], [-9.66, 5.717, 7.854], [-3.547, 1.164, 8.384], [-9.494, 1.164, 8.384], [-5.811, 5.833, 8.384], [-11.758, 5.833, 8.384], [-6.516, 2.621, 8.793], [-12.463, 2.621, 8.793], [-8.78, 7.29, 8.793], [-14.727, 7.29, 8.793], [-7.413, 4.442, 8.791], [-13.36, 4.442, 8.791], [-9.677, 9.111, 8.791], [-15.624, 9.111, 8.791], [-3.542, 4.046, 9.193], [-9.488, 4.046, 9.193], [-5.806, 8.715, 9.193], [-11.752, 8.715, 9.193], [-4.741, 2.336, 9.752], [-10.688, 2.336, 9.752], [-7.005, 7.005, 9.752], [-12.952, 7.005, 9.752], [-2.871, 0.371, 10.283], [-8.821, 0.37, 10.283], [-5.136, 5.039, 10.279], [-11.081, 5.038, 10.276], [-4.962, 0.467, 10.851], [-10.91, 0.481, 10.847], [-7.225, 5.139, 10.833], [-13.172, 5.153, 10.834], [-1.983, 1.92, 11.241], [-7.926, 1.91, 11.253], [-4.25, 6.587, 11.246], [-10.186, 6.59, 11.22], [-2.879, 3.745, 11.221], [-8.819, 3.734, 11.23], [-5.14, 8.413, 11.239], [-11.088, 8.408, 11.238], [-4.976, 3.354, 11.628], [-10.919, 3.369, 11.627], [-7.228, 8.02, 11.623], [-13.181, 8.032, 11.633], [-6.146, 1.619, 12.198], [-12.107, 1.642, 12.194], [-8.415, 6.292, 12.146], [-14.365, 6.319, 12.182], [-6.56, 4.368, 12.753], [-12.505, 4.404, 12.724], [-8.803, 9.039, 12.759], [-14.756, 9.083, 12.741], [-2.768, 4.443, 13.276], [-8.659, 4.401, 13.287], [-5.008, 9.111, 13.341], [-10.948, 9.066, 13.315], [-3.39, 1.292, 13.749], [-9.335, 1.311, 13.767], [-5.67, 5.917, 13.782], [-11.602, 5.938, 13.779], [-4.285, 3.06, 13.547], [-10.257, 3.075, 13.632], [-6.547, 7.719, 13.541], [-12.525, 7.712, 13.594], [-6.368, 2.703, 14.071], [-12.298, 2.748, 14.039], [-8.564, 7.33, 14.099], [-14.629, 7.415, 14.069], [-1.566, 1.05, 14.568], [-7.461, 0.951, 14.572], [-3.77, 5.661, 14.587], [-9.726, 5.686, 14.366], [-13.329, 9.994, 16.309], [-11.568, 7.843, 16.373], [-9.806, 5.575, 16.34], [-8.051, 3.483, 16.276], [-10.845, 10.492, 16.341], [-15.81, 9.355, 16.2], [-14.03, 7.255, 16.51], [-12.401, 5.004, 16.186], [-10.562, 2.868, 16.258], [-18.412, 9.032, 16.254], [-16.581, 6.633, 16.284], [-14.894, 4.556, 16.296], [-17.705, 11.566, 16.387], [-20.96, 8.5, 16.298], [-19.124, 6.11, 16.295], [-17.451, 4.006, 16.332], [-20.238, 11.12, 16.396], [-14.805, 10.606, 18.388], [-13.021, 8.449, 18.503], [-11.276, 6.184, 18.402], [-9.508, 3.997, 18.431], [-12.279, 11.186, 18.44], [-17.294, 9.988, 18.427], [-15.57, 7.875, 18.454], [-13.776, 5.589, 18.472], [-12.024, 3.455, 18.405], [-19.841, 9.507, 18.445], [-18.092, 7.32, 18.377], [-16.326, 5.126, 18.472], [-14.582, 2.954, 18.45], [-10.484, 8.959, 18.481], [-8.736, 6.791, 18.411], [-18.871, 4.565, 18.433], [-21.637, 11.72, 18.471], [-13.35, 10.031, 20.573], [-11.585, 7.834, 20.573], [-9.82, 5.637, 20.573], [-8.055, 3.439, 20.573], [-10.818, 10.58, 20.573], [-15.882, 9.482, 20.573], [-14.117, 7.284, 20.573], [-12.352, 5.087, 20.573], [-10.587, 2.89, 20.573], [-18.414, 8.932, 20.573], [-16.649, 6.735, 20.573], [-14.884, 4.538, 20.573], [-17.647, 11.679, 20.573], [-20.946, 8.383, 20.573], [-19.181, 6.186, 20.573], [-17.416, 3.989, 20.573], [-20.179, 11.13, 20.573], [-14.782, 10.58, 22.728], [-13.017, 8.383, 22.728], [-11.252, 6.186, 22.728], [-9.487, 3.989, 22.728], [-12.25, 11.13, 22.728], [-17.314, 10.031, 22.728], [-15.549, 7.834, 22.728], [-13.784, 5.637, 22.728], [-12.019, 3.439, 22.728], [-19.846, 9.482, 22.728], [-18.081, 7.284, 22.728], [-16.316, 5.087, 22.728], [-14.551, 2.89, 22.728], [-10.485, 8.932, 22.728], [-8.72, 6.735, 22.728], [-18.848, 4.538, 22.728], [-21.611, 11.679, 22.728]]}, "run_times": ["search of a film's placings with PET-MAD (164 atoms): 116 s on 16 vCPUs (AMD EPYC).", "r²SCAN+rVV10 relaxation of a slab, 5 runs (68 to 164 atoms): 88 to 693 s each on 16 vCPUs (AMD EPYC, Intel Xeon)."]}